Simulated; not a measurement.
{"formula": "NaCeTe2", "space_group": "R-3m", "property": "altermagnetism and spin splitting", "method": {"name": "r²SCAN+rVV10", "program": "dft", "known_error": "Its classing of a given order agreed with a second analysis for all 137 antiferromagnets in our tests, so it is as sure as the calculated order and structure."}, "notes": ["These values belong to the calculated collinear order, which may well not be the real one, and another order would have others.", "The values leave out spin–orbit coupling.", "The remaining notes are on the crystal's structure and ground state.", "r²SCAN leaves the 4f electron of trivalent Ce at the Fermi level, which can make an insulator a metal. A partly filled 4f shell has several states in r²SCAN, and a calculation can end in one that is up to 0.1 eV per atom above the lowest.", "r²SCAN+rVV10 can choose the wrong magnetic order, or give one to a crystal that really has none."], "caution": "The crystal's structure or ground state is in some doubt; see the notes after the results.", "structure": {"cell": {"a": 4.578, "c": 22.165}, "sites": [["Na", "3a", 0, 0, 0], ["Ce", "3b", 0, 0, 0.5], ["Te", "6c", 0, 0, 0.2478]], "relaxed_in": "r²SCAN+rVV10", "starting_structure": "a calculated one from the Open Quantum Materials Database"}, "values": {"is_altermagnet": false, "largest_spin_moment_within_a_sphere_μB": 1.04}, "ground_state": {"method": "r²SCAN+rVV10", "program": "dft", "energy_above_hull_meV_per_atom": 0, "magnetic_order": "antiferromagnetic", "kind_of_order_is_decided_in_this_method": false}, "notes_on_the_results": {"notes": ["In the calculated order, spins are opposed in 2/3 of the Ce–Ce pairs at 4.58 Å. The real crystal's pattern can be another.", "It isn't an altermagnet, since a translation takes one spin's atoms to the other's, which makes the two spins' bands the same at every k-point. None of the orders that were searched is one.", "The remaining notes are on the crystal's structure and ground state.", "The magnetic order is undecided, since the states that were compared may fill their orbitals differently.", "Beside the open 4f shell of trivalent Ce, the gap in r²SCAN+rVV10 usually opens at the 4f levels, and one of this size was typically a third of HSE06's in our tests."]}}